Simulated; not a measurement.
{"formula": "PbCdInBr5", "space_group": "C2/c", "property": "Bader charges", "method": {"name": "r²SCAN+rVV10, with Bader's analysis of the density", "program": "our DFT code", "known_error": "In our tests on over 100 crystals, our DFT code's and VASP's mean charges of an element differed by 0.01 e in the median, and by about 0.3 e at most, in perchlorates, where our DFT code's match a calculation with all the electrons."}, "notes": ["A Bader charge is not an oxidation state: in a salt it's usually smaller, and in an alloy it also counts how the atoms share the space.", "Our own script averages the atoms' charges, and gives any maximum of the density on a bond between two like atoms of a non-metal or metalloid to those atoms.", "The values leave out spin–orbit coupling.", "The remaining notes are on the crystal's structure and ground state.", "Without spin–orbit coupling, the gap in r²SCAN+rVV10 of a halide of Tl or Pb is typically about 10% too narrow.", "With spin–orbit coupling a gap in r²SCAN+rVV10 is usually too narrow, so it needn't be nearer the real one than the gap without."], "values": {"mean_charges_e": {"Pb": 1.21, "Cd": 1.03, "In": 0.77, "Br": -0.6}, "mean_basin_volumes_Å3": {"Pb": 25.6, "Cd": 21.4, "In": 33.7, "Br": 40.7}}, "structure": {"cell": {"a": 9.439, "b": 12.743, "c": 10.305, "beta": 112.45}, "sites": [["Pb", "4a", 0, 0, 0], ["Cd", "4e", 0, 0.3234, 0.25], ["In", "4e", 0, 0.6487, 0.25], ["Br", "4e", 0, 0.8896, 0.25], ["Br", "8f", 0.141, 0.2096, 0.1261], ["Br", "8f", 0.1781, 0.4312, 0.4674]], "relaxed_in": "r²SCAN+rVV10", "starting_structure": "a calculated one from the Alexandria database"}, "ground_state": {"method": "r²SCAN+rVV10", "program": "our DFT code", "energy_above_hull_meV_per_atom": 86, "magnetic_order": "none"}, "run_times": {"this_property": ["Our DFT code, r²SCAN+rVV10 single point with Bader charges (16 atoms, 84 k-points): 25 s on 16 vCPUs (Intel Xeon)."]}}